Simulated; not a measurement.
{"film": "CuAl2", "face": "θ-CuAl₂(101)", "precursor": "[Cu(iPr-amd)]2", "co_reactants": ["Al(CH3CH(CH2)CH3)3"], "abbreviations": {"CH3CH(CH2)CH3": "isobutyl, C4H9", "HiPr-amd": "N,N'-diisopropylacetamidine, C8H18N2", "iPr-amd": "N,N'-diisopropylacetamidinate, C8H17N2"}, "about": "A calculated cycle of thermal atomic layer deposition (ALD), in growth on one face of the film itself, so it says nothing of nucleation on another material. Its values are calculated, and use a measurement only where they say so. The precursor and the process may never have been tried, and volatility wasn't calculated. * marks an adsorbed species, (g) a gas and (s) a solid. Formulas show which atoms are joined, and no multiple bonds.", "caveat": "In rev-vdW-DF2's tests of this slab with Cl, CO and an adatom, a finer k-mesh than the energies' moved an energy of adsorption by up to 0.03 eV (2.5%), a wider cell (where the site was the same) by 0.01 eV (1.1%), and more held layers by 0.11 eV (10.4%), where the percentages are of those energies' mean size. By rev-vdW-DF2's static energies this ending would take up more Al even at the film's Al-poor limit, so a lone fragment here binds to a face that would probably be partly covered. The film is taken to be this form of the crystal, though it may grow in another, or be amorphous.", "series": ["Thermal ALD on θ-CuAl₂(101) with Al(CH3CH(CH2)CH3)3, in which the metal's precursor changes", "Thermal ALD on θ-CuAl₂(101) from [Cu(iPr-amd)]2, in which the co-reactant changes", "Thermal ALD from [Cu(iPr-amd)]2 and Al(CH3CH(CH2)CH3)3, in which the film or its face changes"], "conditions": "[Cu(iPr-amd)]2 at 10 Pa for 2 s, then Al(CH3CH(CH2)CH3)3 at 100 Pa for 10 s, each followed by 5 s in vacuum. Single Cu(iPr-amd) units are in equilibrium with larger molecules, which are taken to land as such units with no barrier.", "method": {"slab": "The slab was cut from the crystal at rev-vdW-DF2's lattice (a = 6.044, c = 4.870 Å), and is 6.3 Å thick, with its lowest 42% of atoms held and Al and Cu outermost. In rev-vdW-DF2 its surface energy is 20% above that of the lowest face that was tried, (001), at chemical potentials midway between those of the film's equilibria with its two neighbouring solids.", "dft": "Plane-wave PAW DFT in our DFT code. Each adsorbed fragment and each step was calculated alone on a slab about 11 to 14 Å wide. Learned potentials proposed poses and paths, and rev-vdW-DF2 gave the structures and the adsorbates' harmonic vibrations. r²SCAN+rVV10, optB88-vdW and RPBE are single points on those. optB88-vdW is close kin to rev-vdW-DF2, so their agreement shows little. RPBE has no dispersion, and can leave a molecule unbound on those structures, which acts as a false barrier to its landing, so its kinetics means little for bulky precursors.", "network": "The steps were listed by rule: the loss of each ligand, the scissions of small fragments, chosen transfers of H and of ligands, and the ways to volatile products. A step outside that list may be faster. A metal complex or silane that any of our cycles doses is taken only in the pose in which it lands, even where a step makes it on the face. Some have a form that is lower by 0.2 to about 2 eV, so such a step can be far too slow. A larger ligand breaks down only by the one or two routes that a rough search with the learned potential PET-MAD found easiest, and takes H in one order. That choice matters: for one Ru precursor, adding other cycles' carbon fragments cut the growth 7 to 600 times, and the precursor's own deposition thousands of times. The co-reactant by itself runs on all this cycle's steps, which depend on the precursor's ligands, so its own deposit, and whether growth counts as self-limited, can differ greatly between cycles on one face.", "rates": "Harmonic transition-state theory, on the adsorbates' own modes less a saddle's lowest, with those under 50 cm⁻¹ raised to that, and ideal gases with their full entropy. There's no tunnelling, and equivalent paths count once. Diffusion and a molecule's landing in its adsorbed state are assumed to have no barrier. An atom joins or leaves a solid, with no barrier, as a bare adatom. On a flat face a lone one usually lies well above the solid, so the last ligand may leave more easily at a real step or island. A metal atom can also do so with one of the face's O, as at a kink, and in a further run with one halogen. Either can give etching, which may or may not be real. Where DFT's layers of a compound film's own elements, or of Al or Zn, gather into islands, atoms also pass straight between those and the solids, which can speed etching as well as growth, though a step's values are a lone adatom's. Other atoms first have to leave theirs.", "simulation": "Our own mean-field rate equations, with 15 sites a nm² and nothing fitted to measurements, ran from the clean face for up to 100 cycles. Residues can go on building up for thousands, so even a growth that isn't marked as still changing may later fall, or stop. By-products never return, one with a metal, Si or B but no C or H leaves no faster than its vapour pressure in that functional allows (where it isn't also a reactant, and the calculated solids and 100 Pa of O2 can make it up; RPBE's is often many powers of ten above the others', and can give false etching), and the face keeps its structure. In a cycle, residues stay on top and block the face, and a solid that their chemical potentials favour is only noted. The precursor was also run by itself, on the steps that all its cycles on this face share, and once more with its metal's carbides, nitrides, oxides and phosphides free to grow and one atomic layer of the film within reach. Any carbon of its own can also become graphite, with no barrier, in a third such run, and in no other. In those three its own O, and its N except on a nitride, are crowded as its other fragments are. No other solid has a surface of its own, so the model can miss the growth of an oxide that ends a real window. The cycles ended sooner only where they repeated exactly, or were very slow to integrate. Any others are marked as still changing if their deposit varied by over 5% plus 0.005 atoms a nm² in the last 30, unless they swing. A swing's mean can depend on the time steps. The metal and each calculated compound of the film's two elements can grow, with no barrier to nucleation or to mixing, though a bare metal atom reaches a compound only through its pure solid, and one atomic layer of the earlier film can react in each cycle, or in the whole of a reactant's run by itself. Many windows rest on that depth. Bare foreign adatoms that are under 1e-20 a site name no solid, unless the face also holds islands of them, or bare carbon chains.", "crowding": "A fragment's binding weakens as in DFT's layers of it, or of one with the same two or more atoms other than H, and steeply beyond the densest, which a small cell can make too sharp for a large ligand. Any other, and NH3, is raised by the layer's spreading pressure times its van der Waals footprint, and if it's volatile by at most its binding. Any attraction in DFT's layers is left out, unless single atoms gather into islands. A gas with a calculated vapour pressure counts as volatile above 1e-4 Pa, a sharp switch that can itself start or stop the growth. Only this cycle's own layers lend their curves, so another cycle on this face may crowd the same fragment differently. A molecule that may lie on top of the layer takes almost no room, so one that evaporates slowly can pile up past a layer. A metal complex's saddle is raised as its reactants are, and any other by the mean of its two sides. There are no hydrogen bonds between unlike species, so NH3 and H2O are hindered too much. In 5678 of our rev-vdW-DF2 calculations of a fragment or a saddle in a layer of another, made after this rule was chosen, the mean rise was 0.52 eV, and 0.80 eV by this rule, whose mean error was 0.50 eV (77% of the rises' mean size). 40% of those layers were of O, CO, Cl or F, and 75% on pure metals. A full layer can jam, since a step's products need their whole size in it, which can give a false lack of growth. Growth can be very sensitive to those sizes: making one residue 7% smaller cut one cycle's a hundredfold, and giving fragments that differ only in H their own sizes, in place of one, moved some onsets by over 200 K, in several functionals alike. The model also assumes that H crowds only H, that bare metal atoms crowd only each other, that a co-reactant's own O, N, halogen, Si, B, Al or Zn species crowd only each other (but for O beside a halide or oxide precursor), and that all the rest crowd each other. In DFT's layers those groups do crowd each other. The assumption stands in for a real layer's defects and for reactions on top of it, so the groups' amounts can add up to more than a real face holds. One further run has a single group. Where a layer was calculated in two cells, and its lone fragment binds more strongly in the wider one than in the narrower, that gain is left out, as is any smaller repulsion."}, "checks_against_measurements": ["This model missed our pass mark against published processes (70% of each outcome right, and temperatures within 50 K, better than guessing their median and 75% in order). So did an earlier version, whose cases guided its changes. It ran at its own doses, on flat faces, and is fitted to no case, but wasn't built blind to any. Growth counted, self-limited or not, at any temperature that the paper tried, unless one foreign solid stayed favoured. The figures are rev-vdW-DF2's. Its new cases are too few for a pass. Of 6 processes that grew the metal, it grew it in 3, but all of those are just old cases with one more dose. In 6 that grew an oxide or a nitride, it grew no metal, but nothing else either. For 7 precursors, its temperatures of decomposition were a mean 219 K from the published ones (42% of the absolute temperature; +162 K with its sign), or 120 K (23%; +40 K) if their carbon can become graphite, against 85 K for guessing their median. Many of the published ones are only upper bounds, and one is disputed. On the old cases, which are no test of the changes, it grew the metal in 19 of the 24 that did (RPBE in 4, and rev-vdW-DF2 in 2 if every adsorbate crowds every other), and wrongly in 3 of the 11 that didn't. It was off by 78 K (16%; +58 K) in 18 lowest reported temperatures of growth, against 47 K for guessing, and by 267 K (50%; +255 K) in 8 of decomposition, or 126 K (24%; +37 K) with graphite, against 86 K. Temperatures outside 50 to 650 °C count as those ends, and without graphite 9 of the 15 precursors didn't decompose below 650 °C. Most of the processes that grew the metal burn the ligands of Ru, Rh or Ir, and none confirms the model's growth from a chloride, or of a silicide or an aluminide.", "The model also missed our pass mark on published processes for Co, Cu, Ni, Pt, W and four nitrides, with no silicide or aluminide among them. They were listed beforehand, but the model was then changed after runs on closely related cycles, and a few weren't calculated. In rev-vdW-DF2 it grew the metal in 13 of 15 that did (7 if every adsorbate crowds every other, and 4 in RPBE), though two of those were only a Cu precursor's own decomposition. The count stayed at 13 until more of nitrogen's steps were added, which made it 14, but that came after these results had been seen, so the gain is no test. It grew the metal in just 2 of 12 more that had been set aside as poorer tests. It grew a conducting nitride in 2 of 10 that did, and only from 450 °C. Of 28 that gave an oxide, another nitride or nothing, it wrongly grew the conductor in 11 (4 with that crowding), and nothing in 14. With O₂ or O₃ as the only co-reactant, all 12 processes of Co, Cu, Ni and W really gave oxides, but it gave the metal in 7. It was off by a mean 122 K (23% of the absolute temperature; +89 K with its sign) in 11 lowest reported temperatures of growth, most of all on the nitrides, against 79 K for guessing their median. In 11 temperatures of decomposition, many only bounds and none on Cu or Ni, it was off by 264 K (51%; +264 K), or 135 K (26%; +84 K) with graphite, against 66 K. Those figures count as 650 °C the 2 that didn't grow below that, and the 7 that didn't decompose (1 with graphite).", "Against the tabulated enthalpies of 26 whole reactions of 12 precursors (halides, carbonyls and RuO₄), for each molecule of precursor, the mean absolute error was 1.57 eV (47% of the mean size) in rev-vdW-DF2, 1.59 (47%) in r²SCAN+rVV10, 1.94 (57%) in optB88-vdW and 1.76 (52%) in RPBE. Every one was too far uphill in every method, so the methods' spread doesn't show this error. VASP repeated three of them in all but RPBE, and was a further 0.05 to 0.36 eV uphill (2% to 13% of the error). In rev-vdW-DF2, 93 differences between them of over 0.3 eV (5.1 on average) were 15% off, and 95% had the right sign. So rev-vdW-DF2 missed our pass mark (0.5 eV and 15%). For 3 that burn two precursors' ligands, the mean absolute error was 5.53 eV (8.9% of the mean size) in rev-vdW-DF2, 4.46 (7.1%) in r²SCAN+rVV10, 5.67 (9.1%) in optB88-vdW and 4.88 (7.8%) in RPBE. So rev-vdW-DF2 missed our pass mark (the same).", "Against 15 barriers of small molecules on Ru, Rh, Ir and NiAl, derived from measurements (three are those of functionals that match molecular beams, one of them RPBE), the mean absolute error was 0.41 eV (46% of the mean size) in rev-vdW-DF2, 0.50 (55%) in r²SCAN+rVV10, 0.35 (39%) in optB88-vdW and 0.16 (18%) in RPBE. On average rev-vdW-DF2 put the 7 from the gas 0.56 eV (77%) too low, the 5 splittings on the surface 0.29 eV (31%) too low and the 3 recombinations 0.28 eV (22%) too high. In rev-vdW-DF2, 29 differences between them of over 0.2 eV (0.87 on average) were 58% off, and 86% had the right sign. So rev-vdW-DF2 missed our pass mark (0.2 eV and 25%, with differences under 50% off and 85% right in sign). RPBE met it. Trends between faces are barely tested. No measured case had a halogen, a precursor or a large ligand, or was on Mo or a silicide.", "Against 9 binding energies of H, O and small molecules on Ru, Rh and Ir, derived from measurements, the mean absolute error was 0.33 eV (29% of the mean size) in rev-vdW-DF2, 0.49 (43%) in r²SCAN+rVV10, 0.33 (29%) in optB88-vdW and 0.29 (25%) in RPBE. In rev-vdW-DF2, all of them were too strong. RPBE's error is mostly that of NH₃ and two alkanes, which it binds too weakly or not at all. In rev-vdW-DF2, 7 differences between them of over 0.2 eV (0.61 on average) were 25% off, and 100% had the right sign. So rev-vdW-DF2 missed our pass mark (0.2 eV and 25%, with differences under 50% off and 85% right in sign). Trends between faces are barely tested. No measured case had a halogen, a precursor or a large ligand, or was on Mo or a compound."], "this_network": {"fragments": 89, "steps": {"with a saddle": 125}, "layers": 15}, "how_steps_are_given": "Each functional's list is the reaction energy and the barrier (electronic, in eV), and log10 of the rate constant per second at 200, 300 and 400 °C. All are for the bare face, and count from reactants that lie apart, so crowding changes them. A rate is the constant times each reactant's coverage, and a landing's is for one site at its dose's pressure. The bonds and the prefactor are rev-vdW-DF2's, and the prefactor goes with the electronic barrier at 300 °C. The lists of fastest steps rank only scissions, chosen transfers and desorption, and not additions or most other reverse steps, which may be faster.", "cycle": {"simulation": "rev-vdW-DF2's at 100 °C", "outcome": "growth, off the film's composition, with solid AlN favoured; a dose converts or removes nearly all of the main solid within reach, so the amounts may depend on that assumed depth; the co-reactant by itself, from the clean face, goes on depositing its own metal", "its last cycle's balance for each Cu atom, to two figures, without traces but with side reactions, which an endless supply of gas can make huge": "1.1 Al(CH3CH(CH2)CH3)3(g) + 0.5 [Cu(iPr-amd)]2(g) → 0.044 Cu9Al4(s) + 0.6 CuAl(s) + 0.29 Al(CH3CH(CH2)CH3)2(iPr-amd)(g) + 0.71 HiPr-amd(g) + 2.6 CH3C(CH2)CH3(g) + 0.96 H2(g)", "route": "One closed route along that cycle's net flows, for one unit of CuAl. Others run beside it, so its net reaction needn't be the balance.", "net": {"reaction": "Al(CH3CH(CH2)CH3)3(g) + 1/2 [Cu(iPr-amd)]2(g) → CuAl(s) + HiPr-amd(g) + 3 CH3C(CH2)CH3(g) + H2(g)", "electronic energy, and free energy at 200, 300 and 400 °C with each gas at 1 bar, in eV": {"rev-vdW-DF2": [0.95, -2.04, -2.59, -3.13], "r²SCAN+rVV10": [1.04, -1.94, -2.49, -3.04], "optB88-vdW": [1.18, -1.8, -2.35, -2.9], "RPBE": [0.11, -2.87, -3.42, -3.97]}, "agreement": "The functionals agree on the sign at 300 °C, where they differ by up to 1.07 eV, or 39% of its mean size.", "by_other_methods": {"about": "Enthalpy at 298 K, partly from measurement. The gases and the solid's free atoms are in each method, in Gaussians, with rev-vdW-DF2's vibrations. The atoms condense by their elements' measured enthalpies of sublimation (CRC Handbook, 2000), and a compound forms from its elements in rev-vdW-DF2. It has no spin–orbit coupling, whose lowering of a heavy atom would put deposition further downhill. No rate or simulation uses it. Against the tabulated enthalpies of 12 reductions of gaseous halides and oxides by H₂, the mean absolute error was 0.46 eV (20% of the mean size) in ωB97M-V, 0.55 (23%) in ωB97M(2) and 0.35 (15%) in CCSD(T). So ωB97M-V missed our pass mark (0.5 eV and 15%). On the 26 reactions by which the slabs' methods were checked, the mean absolute error was 0.72 eV (21% of the mean size) in ωB97M-V, 0.85 (25%) in ωB97M(2) and 0.32 (9.4%) in CCSD(T). On the 3 that burn ligands, the mean absolute error was 1.68 eV (2.7% of the mean size) in ωB97M-V, 1.68 (2.7%) in ωB97M(2) and 0.32 (2.1%) in CCSD(T) (on the 1 that gave a value). No scored case had Rh or Ir.", "enthalpy_at_25_°C_eV": {"ωB97M-V": 1.05, "ωB97M(2)": 1.4}}}, "doses": [{"dose": "[Cu(iPr-amd)]2", "sum": "4/5 CuAl(s) + 1/2 [Cu(iPr-amd)]2(g) + H* → 1/5 Cu9Al4(s) + HiPr-amd(g)", "steps": [{"step": "[Cu(iPr-amd)]2(g) → 2 Cu(iPr-amd)*", "times": "1/2", "rev-vdW-DF2": [-4.53, 0.0, 3.6, 3.6, 3.5], "r²SCAN+rVV10": [-5.35, 0.0, 3.6, 3.6, 3.5], "optB88-vdW": [-4.58, 0.0, 3.6, 3.6, 3.5], "RPBE": [-1.78, 0.0, 3.6, 3.6, 3.5]}, {"step": "Cu(iPr-amd)* → Cu* + iPr-amd*", "rev-vdW-DF2": [0.0, 0.48, 7.9, 8.7, 9.3], "r²SCAN+rVV10": [0.11, 0.61, 6.4, 7.5, 8.3], "optB88-vdW": [-0.03, 0.42, 8.5, 9.2, 9.7], "RPBE": [-0.07, 0.43, 8.4, 9.1, 9.7], "bonds_at_the_saddle": "Cu–N 2.70 Å", "log10_prefactor": 12.9}, {"step": "iPr-amd* + H* → HiPr-amd*", "rev-vdW-DF2": [0.39, 1.16, 0.6, 2.7, 4.2], "r²SCAN+rVV10": [0.42, 1.39, -1.9, 0.7, 2.5], "optB88-vdW": [0.44, 1.18, 0.3, 2.5, 4.0], "RPBE": [-0.06, 0.99, 2.4, 4.2, 5.5], "bonds_at_the_saddle": "N–H 1.42 Å", "log10_prefactor": 12.9}, {"step": "HiPr-amd* → HiPr-amd(g)", "rev-vdW-DF2": [1.44, 1.44, 4.6, 7.0, 8.7], "r²SCAN+rVV10": [1.71, 1.71, 1.6, 4.6, 6.6], "optB88-vdW": [1.53, 1.53, 3.5, 6.2, 8.0], "RPBE": [0.2, 0.2, 13.0, 13.1, 13.1], "log10_prefactor": 19.7}, {"step": "Cu* → Cu(s)", "reaction_energy_eV": {"rev-vdW-DF2": 0.0, "r²SCAN+rVV10": 0.02, "optB88-vdW": -0.02, "RPBE": 0.13}}, {"step": "9/5 CuAl(s) → 1/5 Cu9Al4(s) + Al*", "reaction_energy_eV": {"rev-vdW-DF2": 0.27, "r²SCAN+rVV10": 0.21, "optB88-vdW": 0.3, "RPBE": 0.26}}, {"step": "Cu(s) + Al* → CuAl(s)", "reaction_energy_eV": {"rev-vdW-DF2": -0.46, "r²SCAN+rVV10": -0.43, "optB88-vdW": -0.48, "RPBE": -0.46}}]}, {"dose": "Al(CH3CH(CH2)CH3)3", "sum": "1/5 Cu9Al4(s) + Al(CH3CH(CH2)CH3)3(g) → 9/5 CuAl(s) + 3 CH3C(CH2)CH3(g) + H2(g) + H*", "steps": [{"step": "Al(CH3CH(CH2)CH3)3(g) → Al(CH3CH(CH2)CH3)3*", "rev-vdW-DF2": [-1.13, 0.0, 4.8, 4.7, 4.7], "r²SCAN+rVV10": [-1.15, 0.0, 4.8, 4.7, 4.7], "optB88-vdW": [-1.31, 0.0, 4.8, 4.7, 4.7], "RPBE": [0.48, 0.48, -5.6, -4.6, -3.9]}, {"step": "Al(CH3CH(CH2)CH3)3* → Al(CH3CH(CH2)CH3)2* + CH3CH(CH2)CH3*", "rev-vdW-DF2": [-0.6, 0.06, 11.0, 11.2, 11.3], "r²SCAN+rVV10": [-0.83, 0.0, 11.9, 11.9, 11.9], "optB88-vdW": [-0.55, 0.09, 10.8, 10.9, 11.1], "RPBE": [-0.77, 0.21, 9.5, 9.9, 10.2], "bonds_at_the_saddle": "Al–C 2.10 Å", "log10_prefactor": 11.7}, {"step": "Al(CH3CH(CH2)CH3)2* → Al(CH3CH(CH2)CH3)* + CH3CH(CH2)CH3*", "rev-vdW-DF2": [-0.03, 0.51, 7.2, 8.1, 8.8], "r²SCAN+rVV10": [-0.21, 0.35, 8.9, 9.6, 10.0], "optB88-vdW": [0.1, 0.59, 6.4, 7.4, 8.2], "RPBE": [-0.27, 0.58, 6.5, 7.5, 8.3], "bonds_at_the_saddle": "Al–C 2.67 Å", "log10_prefactor": 12.6}, {"step": "Al(CH3CH(CH2)CH3)* → Al* + CH3CH(CH2)CH3*", "rev-vdW-DF2": [0.06, 0.76, 4.5, 5.9, 6.8], "r²SCAN+rVV10": [-0.02, 0.8, 4.1, 5.5, 6.5], "optB88-vdW": [0.06, 0.78, 4.3, 5.7, 6.7], "RPBE": [0.2, 0.97, 2.2, 4.0, 5.2], "bonds_at_the_saddle": "Al–C 2.37 Å", "log10_prefactor": 12.5}, {"step": "CH3CH(CH2)CH3* → CH3C(CH2)CH3* + H*", "times": "3", "rev-vdW-DF2": [0.55, 1.03, 3.1, 4.8, 6.0], "r²SCAN+rVV10": [0.52, 1.12, 2.2, 4.0, 5.3], "optB88-vdW": [0.56, 1.07, 2.7, 4.4, 5.7], "RPBE": [0.58, 1.19, 1.5, 3.4, 4.8], "bonds_at_the_saddle": "C–H 1.70 Å", "log10_prefactor": 13.9}, {"step": "CH3C(CH2)CH3* → CH3C(CH2)CH3(g)", "times": "3", "rev-vdW-DF2": [0.47, 0.47, 11.3, 11.9, 12.4], "r²SCAN+rVV10": [0.57, 0.57, 10.2, 11.0, 11.6], "optB88-vdW": [0.52, 0.52, 10.7, 11.5, 12.0], "RPBE": [-0.16, 0.0, 13.0, 13.1, 13.1], "log10_prefactor": 16.1}, {"step": "1/5 Cu9Al4(s) + Al* → 9/5 CuAl(s)", "reaction_energy_eV": {"rev-vdW-DF2": -0.27, "r²SCAN+rVV10": -0.21, "optB88-vdW": -0.3, "RPBE": -0.26}}, {"step": "2 H* → H2*", "rev-vdW-DF2": [0.45, 1.13, 1.8, 3.9, 5.4], "r²SCAN+rVV10": [0.78, 1.2, 1.1, 3.3, 4.8], "optB88-vdW": [0.41, 1.2, 1.1, 3.3, 4.9], "RPBE": [0.34, 1.17, 1.5, 3.6, 5.1], "bonds_at_the_saddle": "H–H 1.23 Å", "log10_prefactor": 13.9}, {"step": "H2* → H2(g)", "rev-vdW-DF2": [0.04, 0.04, 11.5, 11.4, 11.4], "r²SCAN+rVV10": [0.04, 0.04, 11.6, 11.5, 11.4], "optB88-vdW": [0.06, 0.06, 11.4, 11.3, 11.3], "RPBE": [-0.01, 0.0, 12.1, 11.9, 11.7], "log10_prefactor": 11.8}]}]}, "competing_reactions": {"fastest_steps_of_each_reactant_and_ligand": {"Cu(iPr-amd)*": [{"step": "Cu(iPr-amd)* → Cu* + iPr-amd*", "values": "as above"}, {"step": "Cu(iPr-amd)* → Cu(CH3CH(CH3)NC(CH3)NC(CH3)CH3)* + H*", "rev-vdW-DF2": [0.5, 1.51, 0.2, 2.7, 4.4], "r²SCAN+rVV10": [0.61, 1.49, 0.4, 2.8, 4.5], "optB88-vdW": [0.46, 1.53, 0.0, 2.5, 4.2], "RPBE": [0.53, 1.47, 0.6, 3.0, 4.7], "bonds_at_the_saddle": "C–H 1.96 Å", "log10_prefactor": 15.9}, {"step": "Cu(iPr-amd)* + H* → Cu* + HiPr-amd*", "rev-vdW-DF2": [0.39, 1.39, -0.9, 1.6, 3.4], "r²SCAN+rVV10": [0.53, 1.62, -3.4, -0.4, 1.7], "optB88-vdW": [0.41, 1.45, -1.5, 1.1, 3.0], "RPBE": [-0.12, 1.25, 0.6, 2.9, 4.5], "bonds_at_the_saddle": "Cu–N 2.15 Å, N–H 1.46 Å", "log10_prefactor": 13.9}, {"step": "Cu(iPr-amd)* → Cu(iPr-amd)(g)", "rev-vdW-DF2": [4.47, 4.47, -26.4, -18.3, -12.6], "r²SCAN+rVV10": [5.14, 5.14, -33.5, -24.2, -17.7], "optB88-vdW": [4.53, 4.53, -27.0, -18.8, -13.1], "RPBE": [2.66, 2.66, -7.1, -2.4, 0.9], "log10_prefactor": 21.0}], "Al(CH3CH(CH2)CH3)3*": [{"step": "Al(CH3CH(CH2)CH3)3* → Al(CH3CH(CH2)CH3)2* + CH3CH(CH2)CH3*", "values": "as above"}, {"step": "Al(CH3CH(CH2)CH3)3* → Al(CH3CH(CH2)CH3)3(g)", "rev-vdW-DF2": [1.13, 1.13, 6.3, 8.3, 9.7], "r²SCAN+rVV10": [1.15, 1.15, 6.1, 8.1, 9.5], "optB88-vdW": [1.31, 1.31, 4.4, 6.7, 8.3], "RPBE": [-0.48, 0.0, 13.0, 13.1, 13.1], "log10_prefactor": 18.2}], "iPr-amd*": [{"step": "iPr-amd* → CH3CH(CH3)NCCH3* + CH3CH(CH3)N*", "rev-vdW-DF2": [-0.44, 1.16, 0.2, 2.2, 3.6], "r²SCAN+rVV10": [-0.49, 1.37, -2.0, 0.4, 2.1], "optB88-vdW": [-0.53, 1.12, 0.7, 2.6, 4.0], "RPBE": [-0.49, 1.25, -0.8, 1.4, 2.9], "bonds_at_the_saddle": "C–N 1.93 Å", "log10_prefactor": 12.4}, {"step": "iPr-amd* → CH3CH(CH3)NC(CH3)NC(CH3)CH3* + H*", "rev-vdW-DF2": [0.27, 1.4, -0.4, 1.8, 3.5], "r²SCAN+rVV10": [0.09, 1.29, 0.7, 2.8, 4.3], "optB88-vdW": [0.29, 1.43, -0.7, 1.7, 3.3], "RPBE": [0.47, 1.51, -1.6, 0.9, 2.7], "bonds_at_the_saddle": "C–H 2.22 Å", "log10_prefactor": 14.2}, {"step": "iPr-amd* → CH3CH(CH3)NC(CH3)N* + CH3CHCH3*", "rev-vdW-DF2": [-0.43, 1.65, -2.8, 0.2, 2.2], "r²SCAN+rVV10": [-0.65, 1.75, -3.8, -0.7, 1.5], "optB88-vdW": [-0.5, 1.52, -1.4, 1.3, 3.2], "RPBE": [-0.63, 1.5, -1.1, 1.5, 3.4], "bonds_at_the_saddle": "N–C 2.51 Å", "log10_prefactor": 14.7}], "CH3CH(CH2)CH3*": [{"step": "CH3CH(CH2)CH3* → CH3C(CH2)CH3* + H*", "values": "as above"}]}, "the_precursor_alone": {"about": "One dose and purge of the precursor on the clean face at 400 °C, in rev-vdW-DF2's simulation.", "gases_given_off_less_taken_up_per_nm2": {"CH3CH(CH3)NC(CH3)NC(CH3)CH3(g)": 20, "[Cu(iPr-amd)]2(g)": -18, "H2(g)": 16, "HiPr-amd(g)": 10, "CH3CH(CH3)NCHCH3(g)": 6.7, "CH3CCH(g)": 4.5, "HCN(g)": 1.3}, "left_on_each_nm2": {"Cu*": 6.5, "N*": 6.1, "CHCC*": 1.6, "C*": 0.95}, "one_of_its_routes": "2/5 CuAl2(s) + [Cu(iPr-amd)]2(g) → 4/5 Cu3Al(s) + HiPr-amd(g) + CH3CH(CH3)NC(CH3)NC(CH3)CH3(g)", "steps": [{"step": "[Cu(iPr-amd)]2(g) → 2 Cu(iPr-amd)*", "values": "as above"}, {"step": "Cu(iPr-amd)* → Cu* + iPr-amd*", "times": "2", "values": "as above"}, {"step": "iPr-amd* → CH3CH(CH3)NC(CH3)NC(CH3)CH3* + H*", "values": "as above"}, {"step": "iPr-amd* + H* → HiPr-amd*", "values": "as above"}, {"step": "HiPr-amd* → HiPr-amd(g)", "values": "as above"}, {"step": "CH3CH(CH3)NC(CH3)NC(CH3)CH3* → CH3CH(CH3)NC(CH3)NC(CH3)CH3(g)", "rev-vdW-DF2": [2.26, 2.26, -3.1, 1.0, 3.8], "r²SCAN+rVV10": [2.57, 2.57, -6.4, -1.7, 1.5], "optB88-vdW": [2.37, 2.37, -4.2, 0.1, 3.0], "RPBE": [0.4, 0.4, 13.0, 13.1, 13.1], "log10_prefactor": 20.9}, {"step": "Cu* → Cu(s)", "times": "2", "values": "as above"}, {"step": "3/5 CuAl2(s) → 1/5 Cu3Al(s) + Al*", "times": "2/3", "reaction_energy_eV": {"rev-vdW-DF2": 0.17, "r²SCAN+rVV10": 0.07, "optB88-vdW": 0.18, "RPBE": 0.17}}, {"step": "3 Cu(s) + Al* → Cu3Al(s)", "times": "2/3", "reaction_energy_eV": {"rev-vdW-DF2": -0.78, "r²SCAN+rVV10": -0.77, "optB88-vdW": -0.75, "RPBE": -0.78}}]}, "by_thermodynamics": {"about": "Each reactant's most favourable overall reaction by itself or with the film, whatever its rate, among the calculated solids and this network's gases, by rev-vdW-DF2's free energy at 300 °C.", "[Cu(iPr-amd)]2": {"reaction": "82/3 CuAl2(s) + [Cu(iPr-amd)]2(g) → 16/3 Al4C3(s) + 88/3 CuAl(s) + 4 AlN(s) + 17 H2(g)", "electronic energy, and free energy at 200, 300 and 400 °C with each gas at 1 bar, in eV": {"rev-vdW-DF2": [-14.04, -25.14, -26.61, -28.1], "r²SCAN+rVV10": [-17.19, -28.29, -29.75, -31.24], "optB88-vdW": [-18.0, -29.1, -30.56, -32.05], "RPBE": [-6.79, -17.88, -19.35, -20.84]}, "agreement": "The functionals agree on the sign at 300 °C, where they differ by up to 11.21 eV, or 42% of its mean size."}, "Al(CH3CH(CH2)CH3)3": {"reaction": "15 CuAl2(s) + Al(CH3CH(CH2)CH3)3(g) → 4 Al4C3(s) + 15 CuAl(s) + 27/2 H2(g)", "electronic energy, and free energy at 200, 300 and 400 °C with each gas at 1 bar, in eV": {"rev-vdW-DF2": [-0.11, -8.96, -10.18, -11.41], "r²SCAN+rVV10": [-1.22, -10.07, -11.29, -12.53], "optB88-vdW": [-2.21, -11.07, -12.28, -13.52], "RPBE": [4.14, -4.71, -5.93, -7.16]}, "agreement": "The functionals agree on the sign at 300 °C, where they differ by up to 6.35 eV, or 64% of its mean size."}}, "decomposition_in_the_gas": {"method": "Single points in Gaussian bases in our DFT code, on PBE0-D3(BJ) structures, for the single steps that a search with the learned potential OrbMol-v2 found likeliest. Saddles have transition-state theory's rates, and bonds that break without one a ceiling, from rejoining at every collision. The rates are for 10 Pa of the vapour in 100 Pa of N2, and are forward ones alone, so less is lost where the products rejoin. Surfaces, chains and routes of several steps aren't counted, and can be far faster. Against 5 measured rates of silanes' and aluminium alkyls' eliminations at high pressure, the rates were off by a mean factor of 18.1 in ωB97M-V, 19.8 in PBE0-D3(BJ) and 86.0 in r²SCAN-D4. As free-energy barriers, in ωB97M-V, 8 differences between them of over 0.2 eV (0.68 on average) were 29% off, and 100% had the right sign. So ωB97M-V missed our pass mark (tenfold, with differences under 50% off and 85% right in sign). No transition metal's rate was checked, nor the slowing at low pressure. These rates aren't in the simulation.", "[Cu(iPr-amd)]2": {"fastest_at_400_°C": "Cu(iPr-amd) → CuH + CH3CH(CH3)NC(CH3)NC(CH3)CH3", "doubts": ["These are the rates of the route through single Cu(iPr-amd) alone, and neither the vapour's rate nor a ceiling on it: at 300 °C it's mostly oligomers, which may decompose far faster by themselves."], "log10 of the calculated channels' forward rate per second at 200, 300 and 400 °C": {"ωB97M-V": [-9.6, -4.2, -0.9], "PBE0-D3(BJ)": [-11.1, -5.0, -1.5], "r²SCAN-D4": [-12.3, -6.6, -3.1], "ωB97M(2)": [-13.4, -6.9, -2.8]}, "notes_on_the_results": {"doubts": ["The splitting of Cu2(iPr-amd)2 isn't counted as decomposition. In ωB97M-V, under 0.1% of the formula units in 10 Pa are single Cu(iPr-amd) at 100 °C, and under 0.1% at 400 °C. The total lacks their reactions with each other, and the oligomers' own channels."]}}, "Al(CH3CH(CH2)CH3)3": {"fastest_at_400_°C": "Al(CH3CH(CH2)CH3)3 → AlH(CH3CH(CH2)CH3)2 + CH3C(CH2)CH3", "doubts": ["Some of these results are doubtful; see the notes after them."], "log10 of the calculated channels' forward rate per second at 200, 300 and 400 °C": {"ωB97M-V": [1.4, 3.6, 5.1], "PBE0-D3(BJ)": [2.2, 4.3, 5.7], "r²SCAN-D4": [3.6, 5.4, 6.4], "ωB97M(2)": [1.1, 3.3], "CCSD(T)": [1.1, 3.3]}, "notes_on_the_results": {"doubts": ["This molecule is one of the check's. At 140 °C and high pressure, ωB97M-V's rate for single molecules is 280 times too fast."]}}}}, "simulated_growth": {"about": "Simulated every 25 °C. Growth is the metal's atoms a nm² in the last cycle, and counts from 0.15. It's unlimited, as in chemical vapour deposition, if it's over 30 or if a dose of the precursor by itself still deposits over a quarter as much after 200 to 1,900 s of it, on the shared steps, which lack any traps or routes that this cycle's add. That deposit may then still be changing, by tenfold or more. What one reactant deposits otherwise is named at about that share, and etching is a net loss of the metal. Such rates assume an endless supply of gas. Self-limited growth needn't be saturated, since the cycle may clear the residues that stop a reactant by itself. A window is where growth is self-limited, the metal's share of the deposit is within 9 at.% of the film's, the precursor doesn't go on depositing with its residues, and no foreign solid is named. One is named only if it's favoured at the end of every dose (in unlimited growth, of the precursor's), among the elements and the incomplete set of compounds, nearly all binary, that were calculated. The face also has to hold over one atom a nm² of each of its foreign elements, even if only in whole ligands, so a solid may be favoured within a window too. Of several, the one that gains most for each of its atoms is named, though another may be more stable. Where the cycles swing, and no solid passes that test in all of them, one that passes it in over half of them is named. All four functionals put every checked deposition from a halide, a carbonyl or RuO4 too far uphill, by about half of its enthalpy's mean size, so a lack of growth, or etching, may be false even where they agree.", "doubt": "Any metal from the precursor by itself grows at this compound face's rates, though it would soon cover the face, so such growth may be false. As the precursor lands, a ligand already lets go of much of its hold on the metal, so its binding includes that, and its first barriers aren't those of the whole molecule. Whether a search finds such a form is partly chance, and can make similar precursors' binding differ by over 2 eV. The precursor's carbon has no sink in the model's main runs, so any that stays shuts the face, and limits the growth by assumption. A lack of deposition by the precursor alone, or a window's upper end, is therefore no sign that it's stable. In the other limit, if its carbon can also become graphite with no barrier, which may be too easy, the precursor alone first goes on depositing at 400 °C in rev-vdW-DF2. Only bare C atoms and chains become graphite, so any other fragments can jam the face, and delay that by over 100 K. At 225, 275 and 325 to 350 °C in r²SCAN+rVV10; 350 °C in optB88-vdW the cycles don't settle, but swing, and their mean is given. Such swings need the model's uniform layer, and may not be real. In rev-vdW-DF2 at 100, 150 and 225 to 400 °C a dose converts or removes nearly all of the main solid in the one layer within reach, so with a deeper reach it might go on. Near or below the simulated amounts of Cu*, iPr-amd*, C* and N*, DFT's layers rebuild the face or react, so their saturation is unsure, and a real face may go on reacting.", "rev-vdW-DF2": {"outcomes": {"50 °C": "no growth of CuAl2, with solid AlN favoured", "75 °C": "no growth of CuAl2, with solid AlN favoured; the co-reactant by itself, from the clean face, goes on depositing its own metal", "100 °C": "growth, off the film's composition, with solid AlN favoured; a dose converts or removes nearly all of the main solid within reach, so the amounts may depend on that assumed depth; the co-reactant by itself, from the clean face, goes on depositing its own metal", "125 °C": "growth, off the film's composition, with solid AlN favoured; the co-reactant by itself, from the clean face, goes on depositing its own metal", "150 °C": "growth, off the film's composition, with solid AlN favoured; a dose converts or removes nearly all of the main solid within reach, so the amounts may depend on that assumed depth; the co-reactant by itself, from the clean face, goes on depositing its own metal", "175 to 200 °C": "no growth of CuAl2, with solid AlN favoured; the co-reactant by itself, from the clean face, goes on depositing its own metal", "225 to 400 °C": "unlimited growth, off the film's composition, with solid AlN favoured; a dose converts or removes nearly all of the main solid within reach, so the amounts may depend on that assumed depth; the co-reactant by itself, from the clean face, goes on depositing its own metal", "425 to 475 °C": "unlimited growth, off the film's composition, with solid C favoured; a dose converts or removes nearly all of the main solid within reach, so the amounts may depend on that assumed depth; the co-reactant by itself, from the clean face, goes on depositing its own metal", "500 to 650 °C": "unlimited growth, off the film's composition, with solid C favoured; the co-reactant by itself, from the clean face, goes on depositing its own metal"}, "°C": [100, 150, 200, 250, 300, 350, 400], "Cu in a cycle": [4.9, 2.0, 0, 39, 42, 48, 53], "Al in a cycle": [3.8, 0.91, 0, 44000, 330000, 1400000, 2900000], "Cu from the precursor alone, with no sink for its carbon": [0.013, 0.0077, 0.006, 0.03, 0.029, 0.73, 6.1], "Cu from the precursor alone, if its residues can form solids, and its carbon graphite, with no barrier": [0.013, 0.0077, 0.0075, 0.043, 0.029, 0.0089, 0.15], "atoms from Al(CH3CH(CH2)CH3)3 alone, in one dose after a long exposure of the clean face": [11, 320, 5100, 50000, 330000, 1400000, 2900000], "still_changing_in_the_last_cycle": "75 to 150 °C", "earlier_cycles_that_did_grow_where_the_last_doesn't,_if_ten_or_more": {"175 °C": 30, "200 °C": 20}, "C left in broken ligands by its first dose": [0.39, 4.0, 13, 12, 5.1, 4.9, 5.9], "at_75_°C_where_the_cycles_give_no_growth": {"left_on_each_nm2": {"Al(iPr-amd)*": 1.9, "iPr-amd*": 1.1, "CH3CH(CH3)N*": 1.1, "Cu*": 0.93}, "most_limiting_step": "None was confirmed. Making CH3CH(CH3)N* → CH3C(CH3)N* + H* ten times faster both ways raises the growth a few cycles later from 0.02 to 0.08, the most of 11 tried that pile up no residue, but that gain fades. Over the last 20 of 200 more cycles the mean growth is 0.0033 with that haste, and 0.022 without. No other step was followed so long."}}, "r²SCAN+rVV10": {"outcomes": {"50 to 75 °C": "no growth of CuAl2, with solid AlN favoured", "100 °C": "growth, off the film's composition, with solid C favoured; a dose converts or removes nearly all of the main solid within reach, so the amounts may depend on that assumed depth; the co-reactant by itself, from the clean face, goes on depositing its own metal", "125 to 175 °C": "growth, off the film's composition, with solid AlN favoured; the co-reactant by itself, from the clean face, goes on depositing its own metal", "200 °C": "growth, with solid AlN favoured; a dose converts or removes nearly all of the main solid within reach, so the amounts may depend on that assumed depth; the co-reactant by itself, from the clean face, goes on depositing its own metal", "225 °C": "growth, with solid AlN favoured; the co-reactant by itself, from the clean face, goes on depositing its own metal", "250 °C": "no growth of CuAl2, with solid AlN favoured; the co-reactant by itself, from the clean face, goes on depositing its own metal", "275 °C": "the cycles deposit an excess of the co-reactant's metal, off the film's composition, with solid AlN favoured; a dose converts or removes nearly all of the main solid within reach, so the amounts may depend on that assumed depth; the co-reactant by itself, from the clean face, goes on depositing its own metal", "300 °C": "no growth of CuAl2, with solid AlN favoured; the co-reactant by itself, from the clean face, goes on depositing its own metal", "325 °C": "the cycles deposit an excess of the co-reactant's metal, off the film's composition, with solid AlN favoured; a dose converts or removes nearly all of the main solid within reach, so the amounts may depend on that assumed depth; the co-reactant by itself, from the clean face, goes on depositing its own metal", "350 °C": "unlimited growth, off the film's composition, with solid AlN favoured; the co-reactant by itself, from the clean face, goes on depositing its own metal", "375 to 475 °C": "unlimited growth, off the film's composition, with solid C favoured; a dose converts or removes nearly all of the main solid within reach, so the amounts may depend on that assumed depth; the co-reactant by itself, from the clean face, goes on depositing its own metal", "500 to 650 °C": "unlimited growth, off the film's composition, with solid C favoured; the co-reactant by itself, from the clean face, goes on depositing its own metal"}, "°C": [100, 150, 200, 250, 300, 350, 400], "Cu in a cycle": [3.4, 3.2, 13, 0, 0, 7.7, 4500], "Al in a cycle": [1.5, 3.2, 22, 0.025, 0, 1800, 280000], "Cu from the precursor alone, with no sink for its carbon": [0.015, 0.024, 0.059, 0, 0.0075, 37, 250], "Cu from the precursor alone, if its residues can form solids, and its carbon graphite, with no barrier": [0.015, 0.024, 0.059, 0, 0.97, 0.19, 2.5], "atoms from Al(CH3CH(CH2)CH3)3 alone, in one dose after a long exposure of the clean face": [1.2, 42, 750, 8400, 65000, 360000, 1400000], "still_changing_in_the_last_cycle": "75, 125, 175 to 200, 250 and 300 °C", "earlier_cycles_that_did_grow_where_the_last_doesn't,_if_ten_or_more": {"250 °C": 43, "300 °C": 39}, "where_the_layer_swings_from_cycle_to_cycle_so_that_the_last_ones'_mean_is_given": "225, 275 and 325 to 350 °C", "C left in broken ligands by its first dose": [0, 6.9, 14, 9.1, 5.1, 4.4, 0.82], "at_75_°C_where_the_cycles_give_no_growth": {"left_on_each_nm2": {"H*": 4.2, "Al(iPr-amd)*": 1.9, "Cu*": 1.9, "Cu(iPr-amd)*": 1.5}, "most_limiting_step": "iPr-amd* → CH3CH(CH3)NC(CH3)NC(CH3)CH3* + H*, in the dose and purge of [Cu(iPr-amd)]2. Its barrier on the bare face is 1.29 eV. Made ten times faster both ways, it raises the growth a few cycles later from 0.05 to 0.12, the most of 6 tried that pile up no residue. Over the last 20 of 200 more cycles the mean growth is 2.1 with that haste, and 0.0028 without."}}, "optB88-vdW": {"outcomes": {"50 °C": "no growth of CuAl2, with solid AlN favoured", "75 to 100 °C": "no growth of CuAl2, with solid AlN favoured; the co-reactant by itself, from the clean face, goes on depositing its own metal", "125 to 150 °C": "growth, off the film's composition, with solid AlN favoured; a dose converts or removes nearly all of the main solid within reach, so the amounts may depend on that assumed depth; the co-reactant by itself, from the clean face, goes on depositing its own metal", "175 °C": "growth, off the film's composition, with solid AlN favoured; the co-reactant by itself, from the clean face, goes on depositing its own metal", "200 °C": "no growth of CuAl2, with solid AlN favoured; the co-reactant by itself, from the clean face, goes on depositing its own metal", "225 to 250 °C": "growth, off the film's composition, with solid AlN favoured; the co-reactant by itself, from the clean face, goes on depositing its own metal", "275 °C": "growth, with solid AlN favoured; the co-reactant by itself, from the clean face, goes on depositing its own metal", "300 to 325 °C": "the cycles deposit an excess of the co-reactant's metal, off the film's composition, with solid AlN favoured; a dose converts or removes nearly all of the main solid within reach, so the amounts may depend on that assumed depth; the co-reactant by itself, from the clean face, goes on depositing its own metal", "350 °C": "unlimited growth, off the film's composition, with solid AlN favoured; a dose converts or removes nearly all of the main solid within reach, so the amounts may depend on that assumed depth; the co-reactant by itself, from the clean face, goes on depositing its own metal", "375 °C": "unlimited growth, off the film's composition, with solid C favoured; a dose converts or removes nearly all of the main solid within reach, so the amounts may depend on that assumed depth; the co-reactant by itself, from the clean face, goes on depositing its own metal", "400 to 450 °C": "unlimited growth, off the film's composition, with solid AlN favoured; a dose converts or removes nearly all of the main solid within reach, so the amounts may depend on that assumed depth; the co-reactant by itself, from the clean face, goes on depositing its own metal", "475 to 500 °C": "unlimited growth, off the film's composition, with solid C favoured; a dose converts or removes nearly all of the main solid within reach, so the amounts may depend on that assumed depth; the co-reactant by itself, from the clean face, goes on depositing its own metal", "525 to 650 °C": "unlimited growth, off the film's composition, with solid C favoured; the co-reactant by itself, from the clean face, goes on depositing its own metal"}, "°C": [100, 150, 200, 250, 300, 350, 400], "Cu in a cycle": [0.049, 2.5, 0.036, 2.1, 16, 56, 63], "Al in a cycle": [0, 1.1, 0.024, 2.1, 6300, 32000, 1600000], "Cu from the precursor alone, with no sink for its carbon": [0.0083, 0, 0.023, 0.02, 0.03, 0.23, 1.9], "Cu from the precursor alone, if its residues can form solids, and its carbon graphite, with no barrier": [0.0083, 0, 0.024, 0.021, 0.027, 0, 0.022], "atoms from Al(CH3CH(CH2)CH3)3 alone, in one dose after a long exposure of the clean face": [2.5, 76, 1400, 15000, 120000, 620000, 2400000], "still_changing_in_the_last_cycle": "125 and 200 °C", "earlier_cycles_that_did_grow_where_the_last_doesn't,_if_ten_or_more": {"200 °C": 19}, "where_the_layer_swings_from_cycle_to_cycle_so_that_the_last_ones'_mean_is_given": "350 °C", "C left in broken ligands by its first dose": [0.2, 7.2, 7.8, 3.7, 0.48, 0.92, 1.2], "at_100_°C_where_the_cycles_give_no_growth": {"left_on_each_nm2": {"CH3CH(CH3)N*": 2.2, "Cu*": 2.1, "Al(iPr-amd)*": 1.9, "CH3C(CH)N*": 1.8}, "most_limiting_step": "None was confirmed. Making iPr-amd* → CH3CH(CH3)NCCH3* + CH3CH(CH3)N* ten times faster both ways raises the growth a few cycles later from 0.048 to 2.9, the most of 7 tried that pile up no residue, but that gain fades. Over the last 20 of 200 more cycles the mean growth is 0.00011 with that haste, and 0.0024 without. No other step was followed so long."}}, "RPBE": {"outcomes": {"50 to 100 °C": "no growth of CuAl2, with solid AlN favoured", "125 °C": "no growth of CuAl2, with solid C favoured", "150 to 200 °C": "no growth of CuAl2, with solid AlN favoured", "225 to 250 °C": "unlimited growth, off the film's composition, with solid AlN favoured", "275 °C": "unlimited growth, off the film's composition, with solid C favoured", "300 to 350 °C": "no growth of CuAl2, with solid AlN favoured", "375 to 650 °C": "unlimited growth, off the film's composition, with solid AlN favoured"}, "°C": [100, 150, 200, 250, 300, 350, 400], "Cu in a cycle": [0, 0.011, 0.041, 0.35, 0.11, 0.13, 0.29], "Al in a cycle": [0, 0, 0, 0, 0, 0, 0], "Cu from the precursor alone, with no sink for its carbon": [0, 0.016, 0.024, 0.17, 0.029, 0.038, 0.12], "Cu from the precursor alone, if its residues can form solids, and its carbon graphite, with no barrier": [0, 0.016, 0.024, 0.17, 0.027, 0.029, 0.026], "still_changing_in_the_last_cycle": "150 and 225 to 400 °C", "earlier_cycles_that_did_grow_where_the_last_doesn't,_if_ten_or_more": {"300 °C": 75, "325 °C": 64, "350 °C": 71}, "C left in broken ligands by its first dose": [0.032, 0.87, 5.2, 13, 8.6, 3.0, 0.096], "at_200_°C_where_the_cycles_give_no_growth": {"left_on_each_nm2": {"Cu*": 4.5, "Al(iPr-amd)*": 1.9, "CH3C(CH3)N*": 1.4, "N*": 1.4}, "most_limiting_step": "Cu(iPr-amd)* → Cu(CH3CH(CH3)NC(CH3)NC(CH3)CH3)* + H*, in the dose and purge of [Cu(iPr-amd)]2. Its barrier on the bare face is 1.47 eV. Made ten times faster both ways, it raises the growth a few cycles later from 0.04 to 0.082, the most of 11 tried that pile up no residue. Over the last 20 of 200 more cycles the mean growth is 0.065 with that haste, and 0.028 without."}}, "rev-vdW-DF2, if every adsorbate crowds every other": {"50 to 75 °C": "no growth of CuAl2, with solid AlN favoured", "100 to 175 °C": "no growth of CuAl2, with solid AlN favoured; the co-reactant by itself, from the clean face, goes on depositing its own metal", "200 °C": "growth, with solid AlN favoured; the co-reactant by itself, from the clean face, goes on depositing its own metal", "225 °C": "growth, off the film's composition, with solid AlN favoured; the co-reactant by itself, from the clean face, goes on depositing its own metal", "250 to 350 °C": "no growth of CuAl2, with solid AlN favoured; the co-reactant by itself, from the clean face, goes on depositing its own metal", "375 to 400 °C": "unlimited growth, off the film's composition, with solid AlN favoured; the co-reactant by itself, from the clean face, goes on depositing its own metal", "425 °C": "unlimited growth, with solid AlN favoured; the co-reactant by itself, from the clean face, goes on depositing its own metal", "450 to 500 °C": "unlimited growth, off the film's composition, with solid AlN favoured; the co-reactant by itself, from the clean face, goes on depositing its own metal", "525 to 650 °C": "unlimited growth, off the film's composition, with solid AlN favoured"}}, "one_simulated_cycle": {"about": "Cycle 100 of rev-vdW-DF2's simulation at 100 °C, on each nm². Only the largest amounts are given.", "doses": [{"dose": "[Cu(iPr-amd)]2", "gases_given_off_less_taken_up": {"HiPr-amd(g)": 3.5, "[Cu(iPr-amd)]2(g)": -2.5, "Al(CH3CH(CH2)CH3)2(iPr-amd)(g)": 0.3, "H2(g)": 0.03, "CH3CH(CH3)NCHCH3(g)": 0.0054}, "left_after_its_purge": {"CH3CH(CH3)N*": 3.5, "Cu*": 2.1, "Al(iPr-amd)*": 1.9, "H*": 0.64, "CH3C(CH)N*": 0.35, "Al*": 0.21}, "change_in_solids": {"CuAl(s)": -5.0, "Cu9Al4(s)": 1.0}}, {"dose": "Al(CH3CH(CH2)CH3)3", "gases_given_off_less_taken_up": {"CH3C(CH2)CH3(g)": 13, "Al(CH3CH(CH2)CH3)3(g)": -5.2, "H2(g)": 4.7, "Al(CH3CH(CH2)CH3)2(iPr-amd)(g)": 1.1}, "left_after_its_purge": {"H*": 4.2, "CH3CH(CH3)N*": 3.5, "Cu*": 1.2, "Al*": 0.59, "Al(CH3CH(CH2)CH3)(iPr-amd)*": 0.58, "CH3C(CH)N*": 0.34}, "change_in_solids": {"CuAl(s)": 7.9, "Cu9Al4(s)": -0.79}}], "atoms_still_piling_up_in_each_cycle": {"H": 0.066, "C": 0.021, "N": 0.0057}}, "simulated_window_up_to_400_°C": {"rev-vdW-DF2": "none", "r²SCAN+rVV10": "none", "optB88-vdW": "none", "RPBE": "none", "agreement": "No functional has one.", "rev-vdW-DF2, if every adsorbate crowds every other": "none"}}